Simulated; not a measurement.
{"material": "amorphous Ge₄₀Zr₄₀Hf₂₀ oxide", "family": "optical oxide films and glasses", "design": {"base": "Hf", "second": "Ge", "second_percent": 40, "third": "Zr", "third_percent": 40, "fourth": null, "fourth_percent": 0}, "nominal_atomic_percent": {"Ge": 13.33, "Hf": 6.67, "O": 66.67, "Zr": 13.33}, "method": "One cell of this glass, which learned potentials quenched from the melt and DFT then relaxed. One cell's values scatter about the glass's. Springs kept the hot anions from pairing. So fast a quench leaves more disorder than a real glass has, and the composition may really crystallise or unmix. VASP then calculated the cells in r²SCAN+rVV10 at one k-point, without spin. A cell counts as relaxed if no force is over 0.15 eV/Å. A learned potential proposes how the ions follow a strain or a field, and directions in which it slides are pinned. That can leave one cell's modulus a fifth too high. The moduli are Voigt's averages, an upper bound. Neighbours are counted within 1.32 times the cation's usual distance to its three nearest anions, and their means are over the cations. The mean bond length averages each kind of bond's median. The formation energy is from the elements' crystals and molecules, whose runs had their own cutoff and k-meshes, with no correction. The electrons' responses are plain r²SCAN's. The spectrum is of independent electrons on a finer mesh, with the empty bands raised by HSE06's shift. Tauc's line is fitted where α is 30,000 to 200,000 per cm, and no gap is given where it ends well below the cells' lowest transitions. The index is at 633 nm, from ε∞ in a finite field, with that spectrum's dispersion.", "check_against_measurements": {"summary": "Against measurements on dense films and bulk glasses of oxides and oxynitrides, this method's mean error, and its root-mean-square error in a change, were: density 1% low and 5% (45 cases); Young's modulus 18% low and 21% (29 cases); index 1% high and 3% (34 cases); dielectric constant κ 3% low and 37% (76 cases); Tauc gap 13% low and 23% (31 cases, and 1 with no value). Over amorphous materials of all sorts, they were 1% high and 2% for 50 bond lengths, and 1% high and 13% for 53 coordination numbers. No formation energy or thermal conductivity was compared.", "properties": {"density": {"bar": "met", "least_change_taken_as_resolved": "12%"}, "Young's modulus": {"bar": "missed, with an error in a change of 21% (23% among films), against a bar of 11% and 64% for predicting no change", "least_change_taken_as_resolved": "26%"}, "refractive index": {"bar": "missed, with an error in a change of 4.1% among films, against a bar of 3.5% and 19% for predicting no change", "least_change_taken_as_resolved": "7%"}, "dielectric constant κ": {"bar": "missed, with an error in a change of 37% (45% among films), against a bar of 15% and 90% for predicting no change", "least_change_taken_as_resolved": "57%"}, "Tauc gap": {"bar": "missed, with an error in a change of 23%, against a bar of 9% and 39% for predicting no change", "least_change_taken_as_resolved": "26%"}, "mean bond length": {"bar": "missed, with an error in a change of 2.7% among films, against a bar of 2% and 22% for predicting no change", "least_change_taken_as_resolved": "4%"}, "mean coordination number": {"bar": "missed, with an error in a change of 13% (15% among films), against a bar of 10% and 69% for predicting no change", "least_change_taken_as_resolved": "17%"}}}, "known_limit": "In the comparison with measurements, five of nine films with much La or Zr had a calculated κ of 1.6 to 1.8 times the measured one, though two of LaLuO₃ had a third too little. So a rise in κ that comes from adding either may not be real.", "atoms_in_the_cell": {"Ge": 13, "Hf": 6, "O": 64, "Zr": 13}, "density_g_per_cm3": 5.697, "youngs_modulus_gpa": 110.456, "mean_coordination": 5.75, "mean_bond_length_angstrom": 2.022, "formation_energy_ev_per_atom": -2.896, "static_dielectric_constant": 14.296, "refractive_index": 1.983, "tauc_gap_ev": 5.371, "bulk_modulus_gpa": 79.708, "shear_modulus_gpa": 43.52, "electronic_dielectric_constant": 3.824, "hse06_gap_between_levels_at_gamma_ev": 5.145, "failures": [], "structure_from_the_learned_potential": {"cubic_cell_side_angstrom": 10.759, "positions_angstrom": {"Ge": [[2.652, 10.492, 7.73], [1.646, 5.751, 10.465], [9.763, 2.707, 6.877], [6.657, 6.691, 9.471], [9.561, 9.695, 3.616], [4.129, 0.837, 0.091], [7.371, 4.695, 1.281], [1.688, 10.578, 1.813], [10.686, 4.165, 1.772], [3.468, 5.92, 4.95], [5.842, 7.7, 5.704], [9.31, 10.436, 7.925], [2.869, 3.273, 1.536]], "Hf": [[3.5, 8.565, 10.151], [6.233, 9.711, 8.524], [5.723, 7.139, 2.244], [9.201, 4.075, 9.722], [3.657, 2.976, 6.284], [6.276, 10.255, 2.908]], "O": [[5.285, 7.958, 9.492], [6.53, 5.305, 2.727], [1.547, 3.483, 2.689], [0.902, 5.702, 1.533], [0.408, 6.601, 7.179], [3.023, 10.156, 0.67], [2.102, 0.865, 3.188], [8.373, 3.567, 7.611], [3.898, 6.178, 3.232], [1.775, 0.678, 8.882], [6.749, 8.787, 1.536], [1.977, 9.91, 6.07], [6.944, 6.438, 6.229], [5.004, 2.292, 10.136], [4.04, 7.725, 1.334], [4.87, 4.549, 5.203], [8.91, 2.112, 10.125], [5.729, 9.084, 6.705], [8.276, 5.838, 8.996], [0.237, 3.34, 0.243], [1.581, 9.028, 2.64], [10.311, 0.553, 3.46], [3.879, 0.691, 6.873], [2.668, 5.68, 8.94], [0.114, 5.585, 9.523], [4.429, 10.446, 9.45], [5.28, 3.282, 7.48], [4.442, 3.425, 2.141], [0.145, 3.772, 6.013], [4.285, 2.082, 4.603], [10.13, 8.938, 7.454], [6.436, 1.373, 3.756], [10.244, 1.13, 7.645], [7.652, 8.215, 9.039], [1.928, 7.441, 0.137], [10.734, 3.306, 8.484], [9.13, 4.921, 1.005], [8.055, 0.533, 1.706], [9.88, 3.307, 3.09], [5.391, 0.657, 1.326], [5.683, 5.47, 8.625], [10.279, 8.617, 4.76], [2.667, 1.822, 0.57], [2.549, 4.752, 5.944], [7.13, 3.855, 10.466], [7.69, 10.631, 7.458], [6.187, 8.047, 3.995], [0.378, 0.372, 0.861], [9.495, 8.896, 2.114], [4.175, 7.15, 5.943], [2.948, 4.551, 0.285], [7.998, 10.302, 4.132], [2.767, 3.295, 8.13], [1.962, 1.911, 5.604], [7.328, 3.521, 4.975], [9.71, 10.438, 9.651], [6.662, 6.306, 0.48], [9.479, 1.851, 5.322], [7.095, 10.675, 10.116], [7.301, 3.013, 2.086], [1.899, 6.957, 4.523], [2.582, 8.843, 8.369], [9.804, 7.97, 10.509], [4.468, 9.98, 3.682]], "Zr": [[0.192, 1.404, 9.887], [5.711, 3.317, 3.669], [3.324, 0.296, 4.8], [9.72, 7.309, 8.763], [8.384, 1.738, 3.569], [2.261, 7.224, 2.348], [0.604, 2.192, 4.244], [8.572, 9.456, 0.436], [6.742, 4.48, 6.619], [4.303, 4.041, 9.199], [1.224, 4.741, 7.598], [0.92, 8.145, 5.965], [7.062, 1.735, 0.276]]}}, "structure_relaxed_by_dft": {"cubic_cell_side_angstrom": 10.719, "positions_angstrom": {"Ge": [[2.714, 10.466, 7.739], [1.632, 5.745, 10.445], [9.742, 2.687, 6.874], [6.636, 6.69, 9.387], [9.552, 9.661, 3.655], [4.071, 0.81, 0.065], [7.304, 4.669, 1.253], [1.674, 10.541, 1.822], [10.611, 4.161, 1.785], [3.468, 5.885, 4.938], [5.823, 7.701, 5.665], [9.294, 10.394, 7.894], [2.835, 3.246, 1.539]], "Hf": [[3.455, 8.488, 10.088], [6.216, 9.693, 8.456], [5.691, 7.111, 2.202], [9.152, 4.048, 9.677], [3.672, 2.932, 6.292], [6.261, 10.201, 2.892]], "O": [[5.273, 7.961, 9.436], [6.481, 5.284, 2.711], [1.531, 3.485, 2.707], [0.871, 5.69, 1.55], [0.444, 6.573, 7.178], [2.989, 10.089, 0.648], [2.114, 0.9, 3.171], [8.339, 3.544, 7.592], [3.896, 6.156, 3.214], [1.806, 0.684, 8.882], [6.739, 8.745, 1.496], [2.033, 9.897, 6.055], [6.938, 6.444, 6.185], [4.954, 2.257, 10.084], [4.0, 7.65, 1.277], [4.874, 4.539, 5.204], [8.864, 2.097, 10.097], [5.674, 9.12, 6.621], [8.246, 5.802, 8.95], [0.226, 3.308, 0.27], [1.598, 9.014, 2.694], [10.29, 0.563, 3.463], [3.911, 0.739, 6.851], [2.7, 5.721, 8.939], [0.11, 5.542, 9.503], [4.349, 10.389, 9.34], [5.294, 3.264, 7.476], [4.433, 3.382, 2.094], [0.153, 3.763, 5.996], [4.273, 2.083, 4.582], [10.131, 8.903, 7.452], [6.391, 1.356, 3.722], [10.251, 1.118, 7.634], [7.62, 8.171, 8.86], [1.85, 7.451, 0.15], [10.699, 3.294, 8.465], [9.066, 4.896, 0.985], [8.016, 0.525, 1.702], [9.814, 3.316, 3.112], [5.351, 0.618, 1.292], [5.66, 5.482, 8.523], [10.301, 8.618, 4.805], [2.602, 1.795, 0.569], [2.545, 4.707, 5.922], [7.034, 3.828, 10.392], [7.679, 10.625, 7.41], [6.17, 8.029, 3.95], [0.324, 0.306, 0.874], [9.476, 8.841, 2.159], [4.161, 7.132, 5.933], [2.919, 4.535, 0.298], [7.969, 10.264, 4.134], [2.779, 3.314, 8.133], [1.964, 1.9, 5.614], [7.314, 3.486, 4.946], [9.678, 10.405, 9.624], [6.603, 6.27, 0.441], [9.443, 1.83, 5.33], [7.06, 10.619, 10.06], [7.261, 2.995, 2.062], [1.9, 6.92, 4.516], [2.526, 8.774, 8.294], [9.724, 7.932, 10.476], [4.433, 9.919, 3.622]], "Zr": [[0.208, 1.393, 9.877], [5.684, 3.307, 3.645], [3.324, 0.285, 4.768], [9.695, 7.273, 8.723], [8.343, 1.738, 3.583], [2.232, 7.197, 2.361], [0.603, 2.21, 4.265], [8.581, 9.453, 0.49], [6.729, 4.48, 6.586], [4.331, 4.054, 9.184], [1.247, 4.72, 7.583], [0.993, 8.125, 6.0], [7.001, 1.715, 0.26]]}}, "run_times": ["melt and quench on the learned potential PET-MAD-S 1.6 (with VASP's single points, to correct its pressure), 6 runs (96 to 99 atoms): 3,349 to 8,182 s each on 4 vCPUs (AMD EPYC, Intel Xeon).", "r²SCAN+rVV10 relaxation in VASP, 6 runs (96 to 99 atoms): 535 to 903 s each on 16 vCPUs (AMD EPYC).", "r²SCAN response to a field in VASP, 4 runs (96 to 99 atoms): 1,412 to 2,053 s each on 16 vCPUs (AMD EPYC).", "r²SCAN+rVV10 force constants in VASP, 4 runs (96 to 99 atoms): 1,031 to 1,836 s each on 16 vCPUs (AMD EPYC).", "r²SCAN+rVV10 elastic constants in VASP, 6 runs (96 to 99 atoms): 1,391 to 2,886 s each on 16 vCPUs (AMD EPYC, Intel Xeon).", "HSE06 levels in VASP, 4 runs (96 to 99 atoms): 290 to 626 s each on 16 vCPUs (AMD EPYC, Intel Xeon).", "r²SCAN optical spectrum in VASP, 4 runs (96 to 99 atoms): 887 to 1,224 s each on 16 vCPUs (AMD EPYC)."]}